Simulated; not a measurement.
{"formula": "CaNiGe3", "space_group": "I4mm", "property": "orbital make-up of the electronic states", "method": {"name": "r²SCAN, with Löwdin's projections of the states", "program": "our DFT code", "known_error": "In our tests on 61 crystals, our DFT code and VASP agreed within 0.05 eV on a centre and 1 point on a share nine times in ten, but another choice of orbitals often changes a share by 10 to 60% of itself, and typically moves a centre by 0.1 eV, or by 0.3 for an early metal's d and 0.7 for a metal's p."}, "notes": ["Our DFT code projects the states on free atoms' orbitals, made orthogonal by Löwdin's method, and our own script averages over energy, so counts and shares are approximate.", "A shell's centre is the mean energy of the middle 80% of its filled states, over all its element's atoms, and its marks are the means around their 10% and 90% points. Its count includes its share of the bonds, so a formally empty shell has one too.", "Energies are from the Fermi level, and states are counted down to −12 eV, or −17 for Ge 4s and Ge 4p. A shell may have gaps between its marks, so its centre is a mean and needn't be a level. Weight in a distant band can pull a mark far out, and the centre too.", "Densities of states are of both spins, and are converged to about 5%, except beside narrow peaks and in dips. Those at the Fermi level are averaged over about 0.1 eV, so beside a steep edge they take in its tail.", "The rest of the states lies in shells that aren't named, such as most elements' outer s, or in no orbital, as between the atoms. Most metals' empty p shells aren't projected on, so their neighbours' counts and shares take in part of that weight.", "The empty d shell of Ca is projected on for the shares, and not for the counts.", "The d shell of Ca is wide enough to take in part of the neighbours' states, so its weight at the Fermi level can be too high."], "structure": {"cell": {"a": 4.273, "c": 9.882}, "sites": [["Ca", "2a", 0, 0, 0], ["Ni", "2a", 0, 0, 0.348], ["Ge", "2a", 0, 0, 0.5806], ["Ge", "4b", 0, 0.5, 0.2466]], "relaxed_in": "r²SCAN", "starting_structure": "a calculated one from the Alexandria database"}, "values": {"filled_shells": {"Ni 3d": {"electrons_per_atom": 8.9, "centre_eV": -2.44, "lower_mark_eV": -3.8, "upper_mark_eV": -1.3}, "Ge 4s": {"electrons_per_atom": 1.6, "centre_eV": -8.57, "lower_mark_eV": -11.8, "upper_mark_eV": -2.9}, "Ge 4p": {"electrons_per_atom": 2.9, "centre_eV": -3.61, "lower_mark_eV": -8.6, "upper_mark_eV": -0.9}}, "states_at_the_fermi_level_per_eV_per_atom": 0.31, "mean_states_per_eV_per_atom_in_ranges_from_the_fermi_level": {"−1.5 to 0 eV": 0.46, "−0.3 to 0 eV": 0.3, "0 to 0.3 eV": 0.31, "0 to 1.5 eV": 0.28}, "shares_at_the_fermi_level_percent": {"Ge 4p": 54, "Ni 3d": 23, "Ca 3d": 9, "Ge 4s": 9, "the rest": 6}, "states_at_the_fermi_level_per_eV_per_atom_of_its_element": {"Ca 3d": 0.14, "Ni 3d": 0.35, "Ge 4s": 0.045, "Ge 4p": 0.28}}, "ground_state": {"method": "r²SCAN", "program": "our DFT code", "energy_above_hull_meV_per_atom": 15, "magnetic_order": "none"}, "notes_on_the_results": {"notes": ["Within 1.5 eV of the Fermi level the density of states, per eV and atom and averaged over about 0.1 eV, is highest (0.75) at the upper end of that range. Within 1.5 eV of the Fermi level it is lowest (0.15) at +0.85 eV."]}, "run_times": {"this_property": ["Our DFT code, r²SCAN single point with density of states, 2 runs (5 atoms, 9×9×9 k-mesh, 17×17×17 k-mesh for the density of states): 51 to 55 s each on 4 vCPUs (AMD EPYC).", "Of these, the runs added for the analysis of the shells (methods run: r²SCAN) used 3.7 vCPU-minutes.", "Of these, the runs added for the analysis of the Fermi level (methods run: r²SCAN) used 3.4 vCPU-minutes.", "A calculation may also rest on runs that weren't added for it."]}}